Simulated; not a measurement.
{"material": "amorphous SiO₂/largely crystalline HfO₂ with an oxide layer of 50% Nb and 50% Zr", "family": "dipole layers between amorphous silica and largely crystalline hafnia", "design": {"dopant": "Nb", "codopant": "Zr", "share": 50}, "added_cations_1e14_per_cm2": {"Nb": 3.63, "Zr": 3.63}, "method": "Learned potentials made this structure. NEP89 quenched the two films, and PET-MAD relaxed them, and then, with every mass set to 25 u, melted the middle of the stack at 5000 K, held it at 3200 K for 4.5 ps, cooled it to 1400 K in 9 ps and then to 100 K, and relaxed it. r²SCAN at 500 eV (PAW, Γ point, dipole correction) then relaxed it for up to 12 steps, towards 0.12 eV/Å. Atoms tagged 0 stayed where the potentials put them, and those tagged 2 moved as one body. The undoped stacks' and crystalline oxides' values were calculated beforehand in the DFT code, with the same PAW files. A threshold shift is the vacuum step of a blank, which is the same stack with a layer of HfO₂, less this stack's.", "check_against_measurements": "This method missed its check: for six elements, differences between mean shifts were 0.32 V off, where 0.25 was allowed and predicting no change gives 0.44. That supports a large change's direction, and not its size. The other quantities are unchecked. No measured shift was compared for Nb. No measured shift was compared for Zr.", "limits": "There is no silicon channel, gate metal or fixed charge, and the layer was put at the interface by hand. The potentials have no explicit long-range electrostatics. PET-MAD's energies favour large dipoles more than r²SCAN's do, so it probably exaggerates differences between layers. The slab's free faces can set its gap. The melt's height is fixed by an assumed volume for each oxide, which the added thickness mostly repeats.", "note": "This is one small glass. Its step scatters from glass to glass by 0.6 to 1.2 V, depending on the layer, so only the mean of many is a prediction. A state's shares are as the DFT code divides it among the atoms, and another division would give other shares.", "zero_of_the_shifts": "The blank only adds HfO₂ to HfO₂, which should shift nothing, yet its vacuum step lies 0.26 ± 0.05 V from that of the stack with no layer, for an unknown cause. So the zero of these shifts is unsure by about that much, and those from the blank were mostly more negative than the measured ones. This layer's mean shift is negative from the blank and positive from the stack with no layer, so the calculation doesn't show which way it moves a threshold.", "threshold_shift_of_all_cells_V": {"mean": -0.132, "standard_error": 0.067, "cells": 126, "mean_from_the_stack_with_no_layer": 0.133}, "r2SCAN": {"vacuum_step_hafnia_less_silica_eV": -0.125, "slab_gap_eV": 3.192, "highest_filled_state_shares": {"Si": 0.0, "O": 0.95, "Hf": 0.04, "Nb": 0.0, "Zr": 0.0}, "lowest_empty_state_shares": {"Si": 0.0, "O": 0.32, "Hf": 0.05, "Nb": 0.6, "Zr": 0.03}, "threshold_shift_V": -1.355, "largest_force_left_eV_per_angstrom": 0.093, "dopants": {"Nb": {"effective_coordination_number": 4.25, "oxygen_bond_angstrom": 1.9, "share_of_its_oxygens_on_Si": 0.21, "share_of_its_oxygens_on_Hf": 0.47}, "Zr": {"effective_coordination_number": 5.01, "oxygen_bond_angstrom": 2.052, "share_of_its_oxygens_on_Si": 0.45, "share_of_its_oxygens_on_Hf": 0.35}}, "Si_O_Si_bridges": 41, "oxygens_on_one_Si": 14, "O_O_bonds": 0}, "structure_from_the_learned_potentials": {"cell_angstrom": [10.5, 10.5, 30.0], "elements": "Si O Si O O O O O O Si O O Si O O O Si O O O Si O O O Si O O O O O Si O Si Si Si Si Si Si O O O O O Si Si O O O Si O O Si O Si Si O O Si O Si O O O O Si O O O O O Si O O Hf O O O O O O O O Hf Hf O Hf O O Hf O O O O O O O O O Hf Hf Hf Hf Hf Hf Hf O Hf O O O O O Hf Hf Hf Hf O O O Hf O O O Hf O O O Hf O O O O O Hf Hf O O O O Hf O Hf O O O O Nb Nb O O O O O O Nb Zr Nb O Zr O O O Zr O O O O O Zr O", "tags": "00101001100001000111111100000101000011100011011011010110011001000110111021122122111211212121211222121211122111121121221122221122221212211212122111111111111111111111111111", "positions_angstrom": [[4.132, 8.754, 6.165], [2.688, 8.373, 5.463], [5.326, 2.059, 15.861], [7.721, 10.191, 6.526], [7.551, 8.848, 12.338], [3.812, 10.216, 6.772], [1.936, 1.716, 6.283], [4.024, 2.552, 10.518], [0.325, 7.286, 12.104], [5.612, 3.394, 6.876], [0.353, 2.418, 8.373], [10.269, 0.332, 6.879], [8.254, 7.881, 8.7], [9.122, 2.951, 10.531], [8.756, 3.938, 8.135], [3.432, 5.638, 8.583], [9.342, 2.672, 8.966], [0.084, 4.593, 11.9], [6.197, 7.822, 14.591], [4.299, 9.042, 12.67], [1.012, 5.888, 11.663], [6.437, 1.49, 10.175], [6.335, 4.789, 13.482], [8.597, 3.208, 13.148], [0.407, 1.832, 6.834], [3.043, 1.366, 8.552], [9.001, 9.326, 8.683], [4.945, 4.82, 6.453], [0.233, 7.231, 5.784], [1.45, 6.084, 10.126], [9.237, 6.753, 6.223], [3.378, 7.853, 10.237], [8.638, 3.799, 6.508], [2.546, 6.866, 9.208], [3.883, 5.871, 7.028], [1.753, 7.31, 6.31], [0.675, 8.543, 13.076], [4.196, 9.034, 11.04], [1.319, 9.812, 12.318], [9.83, 2.774, 6.007], [2.514, 5.866, 6.133], [5.71, 3.415, 8.481], [6.159, 2.388, 14.488], [9.11, 3.976, 11.807], [7.04, 8.724, 6.307], [2.236, 5.581, 12.705], [9.806, 9.017, 13.749], [8.46, 1.379, 8.488], [5.543, 2.826, 10.0], [5.804, 8.991, 10.533], [4.424, 7.41, 7.053], [6.805, 7.905, 11.26], [5.634, 8.903, 5.502], [6.538, 5.131, 11.951], [7.608, 2.09, 13.858], [9.16, 6.843, 7.846], [8.917, 5.226, 5.795], [3.014, 1.35, 10.16], [7.949, 7.478, 10.193], [3.354, 1.25, 6.984], [6.888, 8.104, 7.828], [8.123, 5.22, 11.59], [7.098, 3.296, 6.211], [4.581, 2.198, 6.472], [8.854, 0.055, 7.638], [9.671, 0.468, 11.346], [3.636, 10.434, 10.566], [1.863, 7.658, 7.93], [5.95, 6.627, 11.682], [5.952, 4.041, 10.964], [0.628, 0.785, 12.049], [8.114, 7.74, 5.56], [9.127, 1.574, 24.483], [1.672, 5.243, 17.805], [7.935, 5.076, 20.917], [6.318, 1.571, 24.533], [9.128, 5.076, 24.481], [1.749, 7.987, 14.175], [1.388, 3.323, 22.721], [3.883, 8.572, 24.484], [4.738, 3.464, 16.397], [2.89, 6.571, 18.521], [9.966, 8.379, 17.972], [10.422, 10.321, 24.11], [5.21, 0.005, 20.119], [9.02, 4.908, 17.517], [3.878, 1.579, 24.479], [4.991, 2.63, 19.096], [7.755, 1.573, 23.01], [2.848, 1.596, 20.924], [3.919, 6.822, 22.524], [2.328, 3.501, 18.656], [9.134, 8.574, 24.484], [0.997, 9.15, 16.98], [8.595, 1.514, 15.011], [3.875, 5.076, 24.485], [6.317, 5.072, 24.534], [3.913, 3.33, 22.524], [3.682, 3.371, 20.304], [5.172, 6.823, 24.11], [7.33, 6.878, 20.183], [2.507, 5.074, 23.008], [8.874, 3.23, 20.366], [5.818, 4.059, 18.053], [3.743, 6.682, 20.339], [6.638, 3.323, 22.72], [10.425, 6.823, 24.105], [2.948, 8.541, 20.871], [5.023, 5.055, 19.764], [7.917, 1.564, 20.874], [8.48, 9.947, 18.53], [9.164, 3.322, 22.526], [0.004, 2.163, 15.357], [0.836, 2.043, 18.39], [7.755, 5.073, 23.01], [2.599, 10.216, 16.905], [9.167, 10.321, 22.526], [1.068, 5.074, 24.531], [10.327, 3.941, 16.228], [9.136, 10.303, 20.392], [1.068, 1.572, 24.537], [6.324, 8.574, 24.535], [6.641, 10.322, 22.718], [5.168, 3.323, 24.108], [6.951, 10.107, 14.896], [7.899, 8.609, 20.895], [6.643, 6.824, 22.723], [5.175, 10.321, 24.108], [1.391, 10.323, 22.722], [3.918, 10.32, 22.527], [5.403, 6.223, 17.073], [9.168, 6.824, 22.524], [0.059, 6.403, 17.592], [2.51, 8.574, 23.01], [2.504, 1.574, 23.01], [1.604, 1.493, 16.36], [2.642, 5.093, 20.899], [1.394, 6.825, 22.716], [5.496, 7.557, 19.54], [10.418, 3.322, 24.11], [2.265, 0.642, 18.699], [7.76, 8.573, 23.011], [1.075, 8.572, 24.533], [0.009, 9.01, 19.744], [0.533, 1.621, 13.436], [10.3, 3.988, 18.919], [8.146, 8.481, 14.53], [4.983, 8.035, 17.627], [10.277, 1.563, 20.014], [3.66, 9.241, 18.407], [4.361, 6.206, 14.46], [8.846, 8.94, 16.225], [1.601, 1.514, 10.936], [8.304, 6.659, 14.828], [2.622, 6.299, 14.413], [7.906, 0.312, 16.802], [3.524, 10.33, 20.238], [6.438, 1.635, 16.984], [7.73, 0.239, 11.076], [7.344, 4.61, 16.45], [4.33, 0.75, 15.577], [7.244, 1.06, 12.681], [5.037, 9.464, 14.523], [2.151, 5.31, 15.889], [3.842, 8.642, 15.96], [6.294, 9.137, 17.232], [8.291, 6.746, 18.5], [7.745, 3.735, 18.736], [6.361, 5.823, 15.159], [9.717, 1.432, 17.199]]}, "structure_after_r2SCAN": {"cell_angstrom": [10.5, 10.5, 30.0], "elements": "Si O Si O O O O O O Si O O Si O O O Si O O O Si O O O Si O O O O O Si O Si Si Si Si Si Si O O O O O Si Si O O O Si O O Si O Si Si O O Si O Si O O O O Si O O O O O Si O O Hf O O O O O O O O Hf Hf O Hf O O Hf O O O O O O O O O Hf Hf Hf Hf Hf Hf Hf O Hf O O O O O Hf Hf Hf Hf O O O Hf O O O Hf O O O Hf O O O O O Hf Hf O O O O Hf O Hf O O O O Nb Nb O O O O O O Nb Zr Nb O Zr O O O Zr O O O O O Zr O", "tags": "00101001100001000111111100000101000011100011011011010110011001000110111021122122111211212121211222121211122111121121221122221122221212211212122111111111111111111111111111", "positions_angstrom": [[4.132, 8.754, 6.165], [2.688, 8.373, 5.463], [5.303, 1.87, 15.779], [7.721, 10.191, 6.526], [7.543, 8.806, 12.29], [3.812, 10.216, 6.772], [1.936, 1.716, 6.283], [4.061, 2.556, 10.515], [0.24, 7.302, 12.101], [5.612, 3.394, 6.876], [0.353, 2.418, 8.373], [10.269, 0.332, 6.879], [8.254, 7.881, 8.7], [9.205, 2.983, 10.529], [8.756, 3.938, 8.135], [3.432, 5.638, 8.583], [9.342, 2.672, 8.966], [0.201, 4.598, 11.96], [6.262, 7.675, 14.518], [4.324, 8.917, 12.652], [1.053, 5.956, 11.712], [6.413, 1.39, 10.085], [6.436, 4.614, 13.411], [8.685, 3.175, 13.152], [0.407, 1.832, 6.834], [3.043, 1.366, 8.552], [9.001, 9.326, 8.683], [4.945, 4.82, 6.453], [0.233, 7.231, 5.784], [1.454, 6.117, 10.148], [9.237, 6.753, 6.223], [3.378, 7.875, 10.193], [8.638, 3.799, 6.508], [2.546, 6.866, 9.208], [3.883, 5.871, 7.028], [1.753, 7.31, 6.31], [0.656, 8.589, 13.008], [4.197, 9.014, 11.029], [1.282, 9.779, 12.113], [9.83, 2.774, 6.007], [2.514, 5.866, 6.133], [5.71, 3.415, 8.481], [6.144, 2.252, 14.423], [9.227, 3.975, 11.833], [7.04, 8.724, 6.307], [2.311, 5.853, 12.726], [9.795, 9.129, 13.674], [8.46, 1.379, 8.488], [5.579, 2.769, 9.974], [5.791, 8.919, 10.502], [4.424, 7.41, 7.053], [6.792, 7.842, 11.238], [5.634, 8.903, 5.502], [6.643, 5.047, 11.908], [7.624, 2.069, 13.806], [9.16, 6.843, 7.846], [8.917, 5.226, 5.795], [3.047, 1.356, 10.161], [7.949, 7.445, 10.174], [3.354, 1.25, 6.984], [6.888, 8.104, 7.828], [8.23, 5.21, 11.592], [7.098, 3.296, 6.211], [4.581, 2.198, 6.472], [8.854, 0.055, 7.638], [9.67, 0.472, 11.18], [3.682, 10.451, 10.606], [1.863, 7.658, 7.93], [5.998, 6.524, 11.652], [6.124, 3.94, 10.91], [0.615, 0.758, 11.917], [8.114, 7.74, 5.56], [9.017, 1.295, 24.36], [1.657, 4.997, 17.576], [7.834, 4.786, 20.809], [6.208, 1.293, 24.41], [9.018, 4.797, 24.357], [1.74, 8.179, 14.125], [1.278, 3.044, 22.598], [3.773, 8.294, 24.361], [4.674, 3.246, 16.334], [2.927, 6.286, 18.338], [9.849, 8.095, 17.918], [10.312, 10.042, 23.986], [5.052, -0.239, 19.944], [9.006, 4.656, 17.554], [3.768, 1.3, 24.356], [4.926, 2.393, 19.0], [7.645, 1.294, 22.887], [2.73, 1.344, 20.772], [3.809, 6.543, 22.401], [2.271, 3.271, 18.508], [9.024, 8.296, 24.36], [0.896, 8.826, 16.929], [8.577, 1.451, 14.961], [3.765, 4.797, 24.361], [6.207, 4.793, 24.411], [3.803, 3.051, 22.401], [3.589, 3.107, 20.186], [5.062, 6.544, 23.986], [7.209, 6.58, 20.117], [2.397, 4.795, 22.885], [8.785, 2.938, 20.292], [5.774, 3.808, 17.98], [3.638, 6.412, 20.213], [6.528, 3.044, 22.597], [10.315, 6.544, 23.982], [2.833, 8.256, 20.726], [4.996, 4.83, 19.683], [7.807, 1.272, 20.757], [8.373, 9.699, 18.417], [9.054, 3.043, 22.403], [0.018, 1.995, 15.265], [0.752, 1.826, 18.301], [7.645, 4.794, 22.886], [2.456, 9.901, 16.77], [9.057, 10.043, 22.402], [0.958, 4.795, 24.408], [10.578, 3.681, 16.379], [9.024, 10.034, 20.286], [0.958, 1.293, 24.414], [6.214, 8.296, 24.412], [6.531, 10.043, 22.594], [5.057, 3.044, 23.984], [6.995, 9.991, 14.791], [7.784, 8.325, 20.773], [6.533, 6.546, 22.6], [5.065, 10.042, 23.985], [1.281, 10.045, 22.598], [3.808, 10.041, 22.403], [5.457, 5.997, 16.974], [9.058, 6.546, 22.4], [0.026, 6.134, 17.625], [2.4, 8.295, 22.886], [2.394, 1.295, 22.887], [1.542, 1.163, 16.192], [2.55, 4.828, 20.767], [1.284, 6.546, 22.592], [5.407, 7.341, 19.431], [10.308, 3.043, 23.987], [2.157, 0.371, 18.545], [7.65, 8.294, 22.888], [0.964, 8.293, 24.409], [-0.097, 8.732, 19.666], [0.507, 1.544, 13.327], [10.208, 3.69, 18.961], [8.195, 8.354, 14.407], [4.925, 7.759, 17.554], [10.182, 1.261, 19.892], [3.549, 8.953, 18.237], [4.478, 5.968, 14.4], [8.791, 8.721, 16.149], [1.613, 1.537, 10.873], [8.39, 6.528, 14.566], [2.811, 6.546, 14.44], [7.89, 0.138, 16.702], [3.378, 10.055, 20.089], [6.427, 1.476, 16.902], [7.73, 0.184, 11.015], [7.457, 4.423, 16.32], [4.346, 0.533, 15.505], [7.305, 1.076, 12.585], [5.096, 9.304, 14.52], [2.096, 5.446, 15.702], [3.752, 8.246, 15.746], [6.12, 8.951, 17.011], [8.209, 6.468, 18.438], [7.674, 3.469, 18.643], [6.46, 5.675, 15.066], [9.689, 1.192, 17.089]]}, "run_times": ["melt and quench of 2 cells with the learned potential PET-MAD, 64 runs (170 atoms): 2,002 to 7,638 s each on 4 vCPUs (AMD EPYC, Intel Xeon).", "r²SCAN relaxation, 128 runs (170 atoms): 120 to 1,322 s each on 16 vCPUs (AMD EPYC, Intel Xeon).", "HSE06 single point, 4 runs (170 atoms): 693 to 792 s each on 16 vCPUs (AMD EPYC)."]}